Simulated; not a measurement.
{"formula": "DyIrSi3", "space_group": "I4mm", "property": "plasma frequency and Fermi velocity", "method": {"name": "r²SCAN", "program": "Our DFT code and BoltzTraP2 26.3.1", "known_error": "In our tests on 28 metals, its plasma frequencies missed the measured ones by 13% in the median and were mostly too high, most of all in the magnets Fe and FeSn, at 1.7 and 2.6 times the measured."}, "notes": ["BoltzTraP2 interpolated the bands from 264 irreducible k-points. The sums over the Fermi surface are at 300 K, without spin–orbit coupling. The plasma frequency is Drude's, unscreened. All electrons are taken to have one mean free path λ, which isn't calculated. Correlations that make electrons heavier are left out.", "The remaining notes are on the crystal's structure and ground state.", "A real form can lie above another if it is made at high pressure or temperature. DFT can also misrank two forms, as r²SCAN puts rutile above anatase, and hcp Co above bcc.", "Dy is calculated as trivalent, with its 4f electrons held in the core, so their moment and levels are left out. Its PAW file is pslibrary's, regenerated with an added f projector that was set by agreement with VASP.", "The ground state's values with spin–orbit coupling are our DFT code's without it, plus the changes that VASP finds in r²SCAN, since our DFT code can't add it with our PAW files that hold 4f electrons in the core."], "values": {"plasma_frequency_eV": 4.19, "rms_fermi_velocity_1e5_m_per_s": 6.79, "resistivity_times_mean_free_path_1e-16_ohm_m2": 20.0, "lowest_plasma_frequency_eV": 4.15, "highest_plasma_frequency_eV": 4.21, "resistivity_times_mean_free_path_along_best_axis_1e-16_ohm_m2": 18.5, "resistivity_times_mean_free_path_along_worst_axis_1e-16_ohm_m2": 20.8}, "structure": {"cell": {"a": 4.166, "c": 9.775}, "sites": [["Dy", "2a", 0, 0, 0], ["Ir", "2a", 0, 0, 0.3449], ["Si", "2a", 0, 0, 0.5822], ["Si", "4b", 0, 0.5, 0.2323]], "relaxed_in": "r²SCAN", "starting_structure": "a calculated one from the Materials Project"}, "ground_state": {"method": "r²SCAN", "program": "our DFT code", "energy_above_hull_meV_per_atom": 25, "magnetic_order_without_4f_moments": "none"}, "notes_on_the_results": {"notes": ["The plasma frequency is 4.21 eV in the ab plane and 4.15 along c, with a root mean square of 4.19. On their own k-mesh, these sums have 0.25 states per eV and atom at the Fermi level.", "The resistivity times λ is 20.8 × 10⁻¹⁶ Ω m² in the ab plane and 18.5 along c, with a harmonic mean of 20.0.", "The remaining notes are on the crystal's structure and ground state.", "The crystal lies 25 meV per atom above another structure of this formula, one from our own calculations in space group P-6m2."]}, "run_times": {"this_property": ["Our DFT code, r²SCAN single point with band energies, 3 runs (5 atoms, 512 k-points): from 11 s (bands at 89 k-points) to 28 s (bands at 320 k-points) on 4 vCPUs (AMD EPYC), summing to 63 s.", "BoltzTraP2, band interpolation and Boltzmann transport, 2 runs (5 atoms, 4 bands): 10 s (89 irreducible k-points) and 11 s (264 irreducible k-points) on 4 vCPUs (AMD EPYC).", "Together these used 5.6 vCPU-minutes."]}}